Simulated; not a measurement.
{"formula": "Li4GeIrO6", "space_group": "C2", "property": "refractive index and optical absorption", "method": {"name": "r²SCAN by independent particles, moved to HSE06's gap, without excitons, local fields, phonons or spin–orbit coupling", "program": "The DFT code (and the DFT code for the ground state's spin–orbit coupling)", "known_error": "We have no test on magnets, and in our tests on 54 other crystals with direct gaps over 1.2 eV, it missed the refractive index measured below the gap by 3% on average."}, "notes": ["Spin–orbit coupling, which is left out, may change the gap and this spectrum.", "The onsets share the error of HSE06's gap. In our one test on a magnet of a 4d or 5d metal HSE06's gap was about 2 eV wider than the measured one, and in 44 magnetic insulators of 3d metals it missed by 0.7 eV on average.", "The remaining notes are on the crystal's structure and ground state.", "The ground state's two gaps alone don't show whether spin–orbit coupling has inverted the bands.", "The magnetic orders were compared without spin–orbit coupling, which is strong on Ir, and can change which is lowest.", "r²SCAN can choose the wrong magnetic order, or give one to a crystal that really has none."], "caution": "Some of these results are doubtful; see the notes after them.", "structure": {"cell": {"a": 5.124, "b": 8.726, "c": 5.053, "beta": 110.35}, "sites": [["Li", "2a", 0, 0, 0], ["Li", "2a", 0, 0.3208, 0], ["Li", "2a", 0, 0.6697, 0], ["Li", "2b", 0, 0.168, 0.5], ["Ge", "2b", 0, 0.4962, 0.5], ["Ir", "2b", 0, 0.8342, 0.5], ["O", "4c", 0.2241, 0.657, 0.7272], ["O", "4c", 0.2348, 0.4892, 0.2756], ["O", "4c", 0.2397, 0.3451, 0.7297]], "relaxed_in": "r²SCAN", "starting_structure": "a calculated one from the Open Quantum Materials Database"}, "values": {"refractive_index_at_long_wavelengths": 2.27, "electronic_permittivity": 5.18, "refractive_index_at_589_nm": 2.13, "refractive_index_at_589_nm_by_polarisation": {"along a": 1.41, "along b": 2.82, "perpendicular to the ab plane": 2.14}, "birefringence_at_long_wavelengths": 0.533, "birefringence_at_589_nm": 1.407, "abbe_number": null, "onset_of_direct_absorption_at_1_per_μm_eV": 1.61, "onset_above_band_gap_eV": 0.01, "onset_of_direct_absorption_at_10_per_μm_eV": 1.73, "direct_absorption_at_589_nm_per_μm": 27, "efficiency_of_an_ideal_solar_cell_0.5_μm_thick_by_direct_absorption_percent": 26.6}, "ground_state": {"method": "r²SCAN", "program": "The DFT code, and the DFT code for spin–orbit coupling, in r²SCAN's locally collinear form", "energy_above_hull_meV_per_atom": 17, "magnetic_order": "antiferromagnetic"}, "notes_on_the_results": {"notes": ["Every transition is moved up by 1.28 eV, which makes the least direct gap 1.60 eV, as in HSE06. That is also its band gap.", "The transition across r²SCAN's least direct gap is forbidden or nearly so: its Kane energy 2|p|²/m is under 0.01 eV. No transition at that point up to 3.0 eV higher has a mean Kane energy of 1 eV.", "Some polarisation reaches 1 per μm at 1.60 eV, and at 1.98 eV all of them do, a spread of 0.38 eV. The first polarisation lies at 5° from a and the last nearly perpendicular to the ab plane, 76° apart.", "Up to 9 eV, the mean ε₂, smoothed by 0.1 eV, has peaks of 6.3 at 2.0 eV, 1.6 at 4.1 eV, 1.3 at 5.0 eV and 6.6 at 7.5 eV.", "Light of 589 nm lies above the direct gap, so the index there is the real part of a complex one, which we haven't tested and which can change fast with the wavelength. The mean index doesn't rise from 656 nm to 486, where it is 2.66 and 1.39, so it has no Abbe number.", "The mean indices, the absorption, its onsets and the efficiency are from n and k averaged over the three principal polarisations, whose permittivities are the eigenvalues of the complex tensor. The electronic permittivity is the mean of those eigenvalues in the static limit, and so needn't be the mean index squared. At 589 nm the three polarisations have indices of 1.48, 2.08 and 2.82, and coefficients 4πk/λ of 20, 6.4 and 53 per μm. The principal polarisations aren't all linear here, so their indices differ from those of linear ones, which give the birefringence. The onsets that are given for single polarisations are for linear ones, which needn't be these. Where the polarisations differ much, a real film or powder can be far from their mean, depending on its grains' size and orientation.", "Sunlight (AM1.5G) offers 25.5 mA/cm² above the band gap of 1.60 eV, of which a film 500 nm thick on a mirror, with no reflection at its front, absorbs 22.2. With only the radiative loss of a perfect absorber with that gap, a film's efficiency would be 26.6%. That is as uncertain as the absorption near the edge.", "At photon energies where a polarisation has a negative ε₁ and an ε₂ under 0.05, it reflects light and hardly absorbs it, so its k counts as zero in the absorption, the onsets and the efficiency.", "The shift exceeds the gap that it corrects, so the strength of the absorption near the edge is uncertain. Where that absorption is strong, the index is uncertain too, even at long wavelengths. In a magnet one shift for all transitions is crude, and those within an ion's own shell, which colour many such crystals, are missing. If p, d or f levels of Ir form a band edge, spin–orbit coupling mixes them, which can brighten a weak or forbidden transition, though not one that parity forbids, and can shrink the spread between polarisations.", "HSE06 can hold up moments and open a false gap in a compound of a 4d or 5d metal that is really a metal, as many ruthenates and molybdates are.", "The remaining notes are on the crystal's structure and ground state.", "Without a U, the gap in r²SCAN of a compound with moments on an open d shell can be several times too narrow.", "Spin–orbit coupling takes the ground state's largest spin moment from 0.47 to 0.19 μB.", "The two runs' gaps are 0.46 eV with the coupling and 0.33 eV without it. The gap with the coupling is given as it stands, so its difference from the ground state's own gap includes the change of PAW data. The spins' common axis was held where it started, and another may be lower in energy.", "With spin–orbit coupling, Ir's spin density can point many ways within each atom, and r²SCAN has no unique form for that. The run with it takes the locally collinear form, which follows the spin's direction at each point. The gap and Ir's spin can depend strongly on that choice, and on the code. The projected form, which is the DFT code's default and takes only the spin along one axis, tends to give narrower gaps, and the multicollinear form wider ones. None is known to be the most accurate."]}, "run_times": {"this_property": ["HSE06 single point with band energies (24 atoms, 32 k-points, bands at 6 k-points, spin-polarised): 92 s on 16 vCPUs (Intel Xeon).", "r²SCAN single point with independent-particle optics (24 atoms, 432 k-points, 216-point k-mesh for the optics, 144 bands, k·p interpolation between the k-points, spin-polarised): 3.0 min on 16 vCPUs (Intel Xeon).", "r²SCAN single point with independent-particle optics (24 atoms, 432 k-points, 1 k-point for the optics, 37 empty bands, spin-polarised): 85 s on 16 vCPUs (Intel Xeon).", "Together these used 96 vCPU-minutes."]}}